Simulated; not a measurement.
{"formula": "AcInTe2", "space_group": "R-3m", "property": "refractive index and optical absorption", "method": {"name": "r²SCAN+rVV10 by independent particles, moved to HSE06's gap, without excitons, local fields, phonons or spin–orbit coupling", "program": "dft", "known_error": "In our tests on 54 crystals with direct gaps over 1.2 eV, it missed the refractive index measured below the gap by 3% on average, while Abbe numbers were about a quarter too high, and absorption near the edge was often only half the measured."}, "notes": ["If p, d or f levels of Te form a band edge, spin–orbit coupling mixes them, which can brighten a weak or forbidden transition, though not one that parity forbids.", "The onsets share the error of HSE06's gap. In our tests on 150 semiconductors to which it gave 1 to 4 eV, HSE06 missed the measured gap by 0.3 eV on average, and was up to about 1 eV too narrow in ionic ones.", "Coordinates of k are in the reciprocal axes of the conventional cell.", "The remaining notes are on the crystal's structure and ground state.", "Without spin–orbit coupling, a narrow gap in r²SCAN+rVV10 of a compound of Sb, Te, Hg or Tl can be too wide as well as too narrow."], "caution": "Some of these results are doubtful; see the notes after them.", "values": {"refractive_index_at_long_wavelengths": 2.99, "electronic_permittivity": 8.94, "refractive_index_at_589_nm": 3.59, "refractive_index_at_589_nm_by_polarisation": {"across c": 3.56, "along c": 3.64}, "birefringence_at_long_wavelengths": 0.032, "birefringence_at_589_nm": 0.076, "abbe_number": null, "onset_of_direct_absorption_at_1_per_μm_eV": 2.01, "onset_above_band_gap_eV": 1.0, "onset_of_direct_absorption_at_10_per_μm_eV": 2.73, "direct_absorption_at_589_nm_per_μm": 2.1, "efficiency_of_an_ideal_solar_cell_0.5_μm_thick_by_direct_absorption_percent": 10.1}, "structure": {"cell": {"a": 4.747, "c": 24.023}, "sites": [["In", "3a", 0, 0, 0], ["Ac", "3b", 0, 0, 0.5], ["Te", "6c", 0, 0, 0.2457]], "relaxed_in": "r²SCAN+rVV10", "starting_structure": "a calculated one from the Alexandria database"}, "ground_state": {"method": "r²SCAN+rVV10", "program": "dft", "energy_above_hull_meV_per_atom": 95, "magnetic_order": "none"}, "notes_on_the_results": {"notes": ["Every transition is moved up by 0.16 eV, which makes the least direct gap 1.64 eV, as in HSE06. The band gap in HSE06 is 1.01 eV, and without phonons nothing is absorbed between the two.", "The transition across r²SCAN+rVV10's least direct gap, at the zone-boundary point k = (0, 0, 1.5), is weak: its Kane energy 2|p|²/m is 0.69 eV, as a mean over polarisations (0.00 across c and 2.1 along c). The first transition at that point whose mean Kane energy is 1 eV or more lies 1.23 eV higher.", "Direct absorption that is under 1 per μm, but can still matter in a thick piece, begins at the least direct gap of 1.64 eV.", "The polarisations' onsets lie close together: their spread, from where one reaches 1 per μm to where all do, is 0.07 eV.", "Up to 9 eV, the mean ε₂, smoothed by 0.1 eV, has a peak of 19 at 3.4 eV.", "Light of 589 nm lies above the direct gap, so the index there is the real part of a complex one, which we haven't tested and which can change fast with the wavelength. The mean index rises by 0.5049 from 656 to 486 nm, for an Abbe number of 5.1, which doesn't count, since the crystal absorbs at or near those wavelengths.", "Sunlight (AM1.5G) offers 47.9 mA/cm² above the band gap of 1.01 eV, of which a film 500 nm thick on a mirror, with no reflection at its front, absorbs 16.0 by direct transitions. With only the radiative loss of a perfect absorber with that gap, a film's efficiency would be 10.1%. With so indirect a gap a real film also absorbs with a phonon's help, as silicon does, and could be far more efficient.", "Spin–orbit coupling, which is left out, narrows the least direct gap by 0.09 eV, and may move the onsets by as much."]}, "run_times": {"this_property": ["HSE06 single point with band energies (4 atoms, 108 k-points, bands at 2 k-points): 20 s on 16 vCPUs (Intel Xeon).", "r²SCAN+rVV10 single point with independent-particle optics, 2 runs (4 atoms, 242 k-points): 28 s (1 k-point for the optics, 20 empty bands) and 18 min (39 empty bands, k·p interpolation between the k-points) on 4 vCPUs (Intel Xeon).", "Together these used 81 vCPU-minutes."]}}